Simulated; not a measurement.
{"formula": "BaGaAs", "space_group": "P3m1", "property": "spin–orbit splittings at the band edges", "method": {"name": "r²SCAN with spin–orbit coupling", "program": "dft", "known_error": "In our tests on 11 semiconductors with no atom heavier than tellurium, r²SCAN's split-off energies were typically 5% under the measured ones (in Carrier and Wei, arXiv:cond-mat/0403409), while its gaps are usually too narrow, and its spin splittings have had only one test against measurement (Sakano et al., arXiv:1205.3005)."}, "notes": ["The bands, and so the gap, were made self-consistent with spin–orbit coupling, with no atom moved.", "Coordinates of k are in the reciprocal axes of the conventional cell."], "caution": "The crystal's structure or ground state is in some doubt; see the notes after the results.", "values": {"r²SCAN_gap_without_the_coupling_eV": 0.33, "r²SCAN_gap_with_the_coupling_eV": 0.3, "valence_top_at": "near k = (0.14, 0, 0.33)", "conduction_bottom_at": "Γ", "valence_spin_splitting_meV": 43, "conduction_spin_splitting_meV": 0, "conduction_spin_splitting_coefficient_α_eV_Å": 0.09}, "structure": {"cell": {"a": 4.326, "c": 5.211}, "sites": [["Ba", "1a", 0, 0, 0], ["Ga", "1b", "1/3", "2/3", 0.4008], ["As", "1c", "2/3", "1/3", 0.5809]], "relaxed_in": "r²SCAN+rVV10", "starting_structure": "a calculated one from the Alexandria database"}, "ground_state": {"method": "r²SCAN+rVV10", "program": "dft", "energy_above_hull_meV_per_atom": 121, "magnetic_order": "none"}, "notes_on_the_results": {"notes": ["Without the coupling, neither edge is a threefold level that lies clear of the other bands, so no split-off energy is given.", "Spins at the valence edge: the band's two branches lie 43 meV apart. The edge is a valley away from the k-points at which time reversal makes them meet, so it has no linear coefficient.", "Spins at the conduction edge: the band's two branches lie within 1 meV of each other. Near Γ they part by 2αk, with a linear coefficient α of 0.09 eV Å across [0 0 1] and next to nothing along it. The spins circle round the point at right angles to k, in Rashba's pattern. Their component along any one axis makes up at most 50% of their squared length, with each direction of k weighted by its splitting squared. Rashba's pattern makes up 100% of the spins' squared length, with the same weights.", "The remaining notes are on the crystal's structure and ground state.", "In r²SCAN+rVV10, a gap as narrow as this crystal's is often half the real one, or less."]}, "run_times": {"this_property": ["r²SCAN single point, 2 runs (3 atoms): 5 s (135 k-points) and 8 s (525 k-points) on 4 vCPUs (AMD EPYC).", "r²SCAN single point with band energies, 4 runs (3 atoms, 288 k-points): from 6 s (bands at 12 k-points) to 14 s (bands at 171 k-points) on 4 vCPUs (AMD EPYC), summing to 35 s.", "r²SCAN+SOC single point with band energies (3 atoms, 240 k-points, with a search for the band edges over many further k-points): 19 s on 4 vCPUs (AMD EPYC).", "Together these used 4.5 vCPU-minutes."]}}